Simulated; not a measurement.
{"formula": "Pb2ZrTiO6", "space_group": "P4mm", "property": "quasiparticle band gap", "method": {"name": "G₀W₀ from r²SCAN with the DFT code's correction for the incomplete basis, without phonons or spin–orbit coupling, but for the values that name the coupling", "program": "The DFT code, with the basis correction from", "known_error": "In our tests on 28 compounds of Ti, V or Cr, G₀W₀ from r²SCAN with the basis correction and the self-energy's diagonal alone missed 9 measured band gaps by 0.3 eV on average (by 6% in the median) and by 0.9 at worst, and was too wide in 7 and too narrow in 2. It lay from 0.27 eV below to 2.61 eV above the 19 measured optical gaps, which excitons can lower, and differed from them by 32% in the median. Spin–orbit coupling was included in 24 of those tests."}, "notes": ["For the gap with spin–orbit coupling, each band edge is moved as the coupling moves it in r²SCAN.", "Excitons absorb light below this gap: by some tens of meV in a covalent semiconductor, by up to several tenths of an eV in an oxide, and by 1 to 4 eV where molecular ions or separate groups, such as NO₂⁻ or VO₄³⁻, hold them."], "values": {"band_gap_eV": 3.79, "gap_type": "indirect", "valence_top_at": "M", "conduction_bottom_at": "Z", "least_direct_gap_eV": 4.29, "least_direct_gap_at": "M", "numerical_error_eV": 0.25, "quasiparticle_weight_at_valence_top": 0.77, "quasiparticle_weight_at_conduction_bottom": 0.83, "gap_between_the_same_states_in_r²SCAN_eV": 2.91, "gap_between_the_same_states_with_bare_exchange_eV": 9.7, "band_gap_with_spin_orbit_eV": 3.62, "least_direct_gap_with_spin_orbit_eV": 3.98}, "structure": {"cell": {"a": 5.646, "c": 4.325}, "sites": [["Pb", "2c", 0.5, 0, 0], ["Zr", "1a", 0, 0, 0.4383], ["Ti", "1b", 0.5, 0.5, 0.4484], ["O", "1a", 0, 0, 0.8945], ["O", "1b", 0.5, 0.5, 0.8512], ["O", "4d", 0.2583, 0.2583, 0.3533]], "relaxed_in": "r²SCAN", "starting_structure": "a calculated one from the Materials Project"}, "ground_state": {"method": "r²SCAN", "program": "dft", "energy_above_hull_meV_per_atom": 21, "band_gap_eV": 2.8, "band_gap_with_spin_orbit_eV": 2.62, "magnetic_order": "none"}, "notes_on_the_results": {"notes": ["In r²SCAN, G₀W₀'s two edge states lie 0.11 eV farther apart than r²SCAN's own band edges.", "On 48 k-points, with the screening and the empty bands cut off at 100 eV, G₀W₀'s gap is an unconverged 3.29 eV between the final edge states. Extrapolating the mesh, from 16 and 48 points, changes that by 0.00 eV. The DFT code's own correction for the incomplete basis, taken from two further runs on that finer mesh, one without it and one with it and with the program's own choice of bands and screening cutoff, changes it by +0.51 eV. The numerical error is about ±0.25 eV, mostly from the basis. The basis's share of that error isn't measured for this crystal, but is taken as 40% of the correction, and at least 0.25 eV.", "The compact d levels of Ti converge very slowly with the basis in GW, so where they form a band edge, the gap rests on the DFT code's correction for that basis, and may be off by a few tenths of an eV. Its accuracy isn't established for Ti, where the error may be larger.", "As is usual, this G₀W₀ takes only the self-energy's diagonal, and linearises the quasiparticle equation. The weights Z are from the runs without the basis correction.", "The DFT code gives the quasiparticle levels and their correction for the basis, and our own scripts extrapolate them in k-points and interpolate them onto a denser mesh of k-points.", "The remaining notes are on the crystal's structure and ground state.", "The crystal's relaxation began in space group P1 with 10 atoms in the primitive cell, and ended within 0.03 Å of the higher symmetry of space group P4mm."]}, "run_times": {"this_property": ["G₀W₀@r²SCAN quasiparticle energies with their ground state (10 atoms, 16 k-points, 357 bands, 100 eV screening cutoff): 59 s on 4 vCPUs (Intel Xeon).", "G₀W₀@r²SCAN quasiparticle energies with their ground state (10 atoms, 48 k-points, 357 bands, 100 eV screening cutoff): 88 s on 16 vCPUs (Intel Xeon).", "r²SCAN single point with band energies, 2 runs (10 atoms, 64 k-points): 13 s (bands at 2 k-points) and 17 s (bands at 22 k-points) on 4 vCPUs (Intel Xeon).", "G₀W₀@r²SCAN quasiparticle energies without the basis correction, with their ground state (10 atoms, 48 k-points, 357 bands, 100 eV screening cutoff): 3.9 min on 4 vCPUs (Intel Xeon).", "G₀W₀@r²SCAN quasiparticle energies with the basis correction, with their ground state (10 atoms, 48 k-points, 254 bands, 101 eV screening cutoff): 4.7 min on 4 vCPUs (Intel Xeon).", "r²SCAN+SOC single point with band energies (10 atoms, 64 k-points, with a search for the band edges over many further k-points): 12 s on 16 vCPUs (Intel Xeon).", "Together these used 67 vCPU-minutes."]}}